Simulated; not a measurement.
{"formula": "RbAu3Se2", "space_group": "P-3m1", "property": "Seebeck coefficient against doping and temperature", "of": {"carriers": "holes"}, "method": {"name": "Boltzmann equation at a constant relaxation time, on HSE06's bands with spin–orbit coupling, as our own script fitted them to its levels and r²SCAN's", "program": "The DFT code and BoltzTraP2 26.3.1", "known_error": "In our only tests with gaps over 1 eV in r²SCAN, on three oxides and TiCoSb, whose gaps reach 2.2 eV, it fell short of all 14 measured coefficients, typically by a third."}, "notes": ["BoltzTraP2 interpolated the bands from 151 k-points that symmetry leaves distinct, and misses further points near the edges by about 1 meV.", "Each mass is that of one parabolic band with as many holes and the same conductivity or Seebeck coefficient.", "The values without an axis are for grains of all orientations side by side.", "While one sign of carrier conducts, the coefficient depends on how the relaxation time changes with energy, and not on its length. The second set of values has scattering in proportion to the density of states, which in doped crystals missed measurements by more, nearly always falling short, and sometimes had the wrong sign.", "Doping only moves the Fermi level in the static crystal's bands, which is crude at 10²¹ per cm³. Phonon drag and polarons are left out, and whether the crystal can be so doped or so heated isn't calculated.", "The remaining notes are on the crystal's structure and ground state.", "The gap in r²SCAN+rVV10 is typically 20 to 30% too narrow, by our tests.", "With spin–orbit coupling a gap in r²SCAN+rVV10 is usually too narrow, so it needn't be nearer the real one than the gap without."], "caution": "Some of these results are doubtful; see the notes after them.", "values": {"net_doping_per_cm3": [1e+18, 1e+19, 1e+20, 1e+21], "seebeck_coefficient_microvolt_per_K": {"300 K": [422, 238, 110, 30], "600 K": [552, 357, 183, 60], "900 K": [619, 422, 235, 88]}, "seebeck_coefficient_with_scattering_by_density_of_states_microvolt_per_K": {"300 K": [335, 154, 58, 9], "600 K": [456, 264, 113, 20], "900 K": [529, 334, 159, 33]}, "seebeck_coefficient_by_axis_microvolt_per_K": {"a": {"300 K": [422, 238, 109, 30], "600 K": [551, 356, 182, 60], "900 K": [618, 421, 234, 88]}, "c": {"300 K": [421, 238, 113, 30], "600 K": [556, 361, 187, 60], "900 K": [623, 426, 238, 88]}}, "conductivity_over_relaxation_time_1e18_per_ohm_m_s": {"300 K": [0.055, 0.53, 4.9, 42], "600 K": [0.05, 0.5, 4.8, 41], "900 K": [0.047, 0.47, 4.6, 39]}, "conductivity_over_relaxation_time_by_axis_1e18_per_ohm_m_s": {"a": {"300 K": [0.067, 0.65, 6.0, 51], "600 K": [0.061, 0.61, 5.9, 50], "900 K": [0.058, 0.58, 5.7, 48]}, "c": {"300 K": [0.029, 0.28, 2.6, 24], "600 K": [0.027, 0.27, 2.7, 24], "900 K": [0.026, 0.26, 2.6, 23]}}, "undoped_seebeck_coefficient_microvolt_per_K": {"900 K": -93}, "undoped_seebeck_coefficient_with_scattering_by_density_of_states_microvolt_per_K": {"900 K": -267}, "undoped_seebeck_coefficient_by_axis_microvolt_per_K": {"a": {"900 K": -66}, "c": {"900 K": -202}}, "undoped_conductivity_over_relaxation_time_1e18_per_ohm_m_s": {"900 K": 0.00012}, "undoped_conductivity_over_relaxation_time_by_axis_1e18_per_ohm_m_s": {"a": {"900 K": 0.00015}, "c": {"900 K": 7.3e-05}}, "undoped_carriers_of_each_sign_per_cm3": {"900 K": 1200000000000000.0}, "fermi_level_below_the_valence_band_top_eV": {"300 K": [-0.06, 0.01, 0.12, 0.4], "600 K": [-0.18, -0.06, 0.09, 0.38], "900 K": [-0.34, -0.16, 0.04, 0.37]}, "conductivity_mass_in_electron_masses": {"300 K": [0.52, 0.53, 0.57, 0.67], "600 K": [0.56, 0.57, 0.58, 0.69], "900 K": [0.59, 0.59, 0.61, 0.71]}, "seebeck_mass_in_electron_masses": {"300 K": [0.57, 0.62, 0.87, 1.0], "600 K": [0.79, 0.8, 0.89, 1.0], "900 K": [0.88, 0.89, 0.93, 1.0]}, "highest_power_factor_over_relaxation_time_1e10_W_per_m_K2_s": {"300 K": 6.1, "600 K": 18, "900 K": 33}, "doping_at_that_power_factor_per_cm3": {"300 K": 2e+20, "600 K": 3e+20, "900 K": 4e+20}, "seebeck_coefficient_at_that_power_factor_microvolt_per_K": {"300 K": 90, "600 K": 122, "900 K": 133}, "with_a_coefficient_of_at_least_100_microvolt_per_K": {"highest_power_factor_over_relaxation_time_1e10_W_per_m_K2_s": {"300 K": 6.0}, "doping_at_that_power_factor_per_cm3": {"300 K": 1e+20}, "seebeck_coefficient_at_that_power_factor_microvolt_per_K": {"300 K": 101}}, "gap_of_these_bands_eV": 1.71}, "structure": {"cell": {"a": 6.076, "c": 5.223}, "sites": [["Rb", "1a", 0, 0, 0], ["Au", "3f", 0.5, 0, 0.5], ["Se", "2d", "1/3", "2/3", 0.1691]], "relaxed_in": "r²SCAN+rVV10", "starting_structure": "a measured one from the Crystallography Open Database"}, "ground_state": {"method": "r²SCAN+rVV10", "program": "dft", "energy_above_hull_meV_per_atom": 24, "magnetic_order": "none"}, "notes_on_the_results": {"notes": ["The bands are r²SCAN's, corrected by a fit to HSE06's own levels at 40 k-points. Near the edges the fit misses a point that is left out of it by about 2 meV, on average.", "The bands have a gap of 1.71 eV, against a gap of 1.34 eV in r²SCAN with spin–orbit coupling.", "Within 0.3 eV of their top, the valence bands have maxima at A (one valley) and at A (one valley, 0.09 eV lower). Valleys with a barrier of under 15 meV between them count as one.", "The undoped values hang on the gap, and the coefficient above all on the assumption that electrons and holes have the same relaxation time. At 900 K they hold only for a perfect crystal, since a real one's defects can outnumber so few carriers. At 900 K the coefficient can be tens of μV/K off, since the sums count no state over 18 kT from the Fermi level. At 300 and 600 K the gap is too wide for the sums to give them.", "The highest power factor is sought among the dopings of 10¹⁷ to 10²¹ per cm³ that give the coefficient the carriers' own sign, and leave the Fermi level within 0.5 eV of the gap. At 300 K its coefficient is under 100 μV/K in size, so the carriers' own conduction of heat would leave a poor thermoelectric."]}, "run_times": {"this_property": ["r²SCAN single point, 2 runs (6 atoms): 5 s (80 k-points) and 10 s (252 k-points) on 4 vCPUs (AMD EPYC).", "r²SCAN single point with band energies, 2 runs (6 atoms, 80 k-points): 10 s (bands at 16 k-points) and 11 s (bands at 53 k-points) on 4 vCPUs (AMD EPYC).", "r²SCAN+SOC single point with band energies, 3 runs (6 atoms, 80 k-points): from 15 s (bands at 37 k-points) to 31 s (bands at 122 k-points) on 16 vCPUs (Intel Xeon), summing to 62 s.", "r²SCAN+SOC single point with band energies, 3 runs (6 atoms, 80 k-points): from 22 s (bands at 4 k-points) to 27 s (bands at 10 k-points) on 4 vCPUs (Intel Xeon), summing to 73 s.", "Gaussian-process model of a hybrid's correction to the bands, 3 runs: 1 to 2 s each on 4 vCPUs (AMD EPYC), summing to 5 s.", "HSE06+SOC single point with band energies, 2 runs (6 atoms, 36 k-points, light settings): 50 s (bands at 12 k-points) and 3.8 min (bands at 18 k-points) on 16 vCPUs.", "BoltzTraP2, band interpolation and Boltzmann transport (6 atoms, 4 bands, 151 irreducible k-points): 5 s on 4 vCPUs (AMD EPYC).", "BoltzTraP2, band interpolation and search for valleys (6 atoms, 4 bands, 151 irreducible k-points): 3 s on 4 vCPUs (AMD EPYC).", "Together these used 98 vCPU-minutes."]}}